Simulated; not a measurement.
{"molecule": "NiF(acac)", "what": "How (acetylacetonato)fluoronickel ionises, takes up an electron and breaks into ions, in the gas", "formula": "C5H7FNiO2", "ligands": {"acac": "acetylacetonato"}, "about": "Each species is calculated as one molecule in vacuum, in its lowest form found. Molecules are chosen to fill series, and some have never been made.", "series": ["The ions of MF(acac), in the gas", "The ions of Ni(acac)X, in the gas", "The ions of NiFX, in the gas", "The ions of NiF₂₋ₙ(acac)ₙ, in the gas", "Ions by the loss of F from MF(acac), in the gas", "Ions by the loss of X from Ni(acac)X, in the gas", "Ions by the loss of F from NiFX, in the gas", "Ions by the loss of acac from MF(acac), in the gas", "Ions by the loss of acac from Ni(acac)X, in the gas", "Ions by the loss of X from NiFX, in the gas"], "method": {"program": "PySCF 2.15.1, with density fitting. Our own code converges most of its orbitals, by direct minimisation, moves the atoms, and does some of its sums in a faster order.", "structures": "Relaxed in ωB97X-D3(BJ) and def2-TZVP (def2-SVP on C and H past 12 atoms), with core potentials beyond Kr, and with diffuse s and p functions for an anion. Differences of its forces gave the harmonic vibrations. Hirshfeld's charges and spins rest on spherical, spin-restricted Hartree–Fock atoms in their ground configurations, with fractional fillings.", "search": "A neutral's shapes, conformers and spins were searched with the learned potential OrbMol-v2, and then with DFT. Each ion was relaxed in its likely spins, first in def2-SVP, from the neutral's structure, from forms that the potential proposed and, with up to 8 atoms, from stretched and bent ones. It's the lowest form that any start reached, even if its bonds changed. Other isomers weren't searched for, and may lie lower.", "energies": "Differences of single points on those structures, with all electrons and scalar relativity (X2C), in x2c-TZVPPall with diffuse s, p and d functions (on H, x2c-TZVPall with a diffuse s). Each electronic state is the lowest found in ωB97X-D3(BJ), and the other methods start from it. Open shells are unrestricted, and so is a singlet where that was found to lower it. The main method is ωB97M-V, whose VV10 term is added after convergence, and B2GP-PLYP is a double hybrid. Each species has the spin that is lowest in ωB97M-V, unless all three other functionals put another lower. PBE0, and r²SCAN more so, tend to spread a hole or an extra electron too widely, which makes such ions too stable. An anion counts only if it holds its electron, in ωB97M-V and at its own structure, since the energy of one that doesn't depends on the basis.", "shared_terms": "Every method's value includes the same spin–orbit shift, from two-component X2C with Boettger's screening, in a split-valence basis, with 30% exact and 70% non-collinear Slater exchange, whose spin part is scaled where a transition metal's spin would otherwise change. In tests that scaling itself lowered a state by up to 0.14 eV (2% of an ionisation energy), and which states had it isn't recorded. The shift can also miss much of a degenerate level's lowering, which matters most in small radicals of heavy metals. Adiabatic values and thresholds are for 0 K, with the same unscaled zero-point energies. Vertical ones have none. An affinity is positive where the anion lies below the neutral.", "neutrals_whose_search_was_refined_in_PBE0-D3(BJ)_in_dft": ["NiF(acac)", "Ni(acac)", "NiF", "acac"]}, "checks_against_measurements": ["On 24 measured vertical ionisation energies of transition metals' compounds (d⁰ and d¹⁰ halides and oxides, metallocenes and two carbonyls), ωB97M-V is off by a mean of 0.22 eV (2.3%), which passes the limit of 5% that was set beforehand, as do its trends. It had no case like this one, so this counts as unchecked.", "On 23 measured adiabatic ionisation energies of transition metals' compounds (small oxides, carbonyls, Cp compounds and three monofluorides), ωB97M-V is off by a mean of 0.22 eV (2.9%), which passes the limit of 5% that was set beforehand, as do its trends. It had no case like this one, so this counts as unchecked.", "On 36 measured adiabatic electron affinities of transition metals' compounds (mostly oxides and carbonyls, with only two halides), ωB97M-V is off by a mean of 0.20 eV (9.8%), which passes the limit of 12% that was set beforehand, as do its trends. It had no case like this one, so this counts as unchecked.", "On 14 measured vertical detachment energies (two thirds of them of metal halides' closed-shell anions), ωB97M-V is off by a mean of 0.13 eV (2.7%), but that is too few to judge. It gave no value for 1 more. Its mean signed error is -2.0%, and its largest is 0.22 eV. Its differences between related molecules are 17% off, and 5 of the 5 that are clearly not zero have the right sign. The other methods' mean errors are PBE0-D3(BJ) 11.1% on 14, r²SCAN-D4 15.0% on 14, B2GP-PLYP-D3(BJ) 5.4% on 14, CCSD(T) 1.2% on 14.", "On 16 measured thresholds of dissociative ionisation (of halomethanes, three hydrides and three carbonyls), ωB97M-V is off by a mean of 0.25 eV (2.1%), which passes the limit of 3% that was set beforehand, as do its trends. It had no case like this one, so this counts as unchecked.", "Vertical affinities and the other thresholds have no check of their own."], "check_of_the_search": "120 of these molecules, of up to 25 atoms, were drawn at random and calculated again from other starts, with twice the search. Of 63 main-group ones, 59 kept their ionisation energies and adiabatic affinity within 0.05 eV (about 0.5% of an ionisation energy), and in 1 a value changed by over 0.2 eV or only one search found the ion. Of 57 with a transition metal, 54 kept their ionisation energies and adiabatic affinity within 0.05 eV (about 0.5% of an ionisation energy), and in none a value changed by over 0.2 eV or only one search found the ion.", "check_in_a_second_code": "Psi4 1.11 repeated ωB97M-V's single points for 56 small molecules drawn at random, from its own first guess and with no search for the electronic state. Of 99 adiabatic ionisation energies and affinities, 88 agree within 0.02 eV (about 0.2% of an ionisation energy, or 1% of an affinity), and 9 differ by over 0.1 eV. In 8 of those Psi4's total energies are the higher, as they would be if it stopped in a higher state. The median difference is 0.3 meV. ", "doubts": ["Some of these results are doubtful; see the notes after them."], "ionisation": {"vertical_ionisation_energy": {"eV": {"ωB97M-V": 9.23, "PBE0-D3(BJ)": 9.18, "r²SCAN-D4": 8.87, "B2GP-PLYP-D3(BJ)": 9.31}, "agreement": "They agree on its sign, and span 0.44 eV (5% of ωB97M-V's).", "of_which_eV": {"spin–orbit": 0.0}}, "adiabatic_ionisation_energy": {"eV": {"ωB97M-V": 8.79, "PBE0-D3(BJ)": 8.78, "r²SCAN-D4": 8.73, "B2GP-PLYP-D3(BJ)": 8.87}, "agreement": "They agree on its sign, and span 0.14 eV (2% of ωB97M-V's).", "of_which_eV": {"zero-point": -0.06, "spin–orbit": 0.0}}, "the_ion's_relaxation_from_the_neutral's_structure_in_ωB97M-V_eV": -0.38, "the_orbital_that_is_emptied_in_ωB97M-V": {"percent_on": {"C 2p": 60, "O 2p": 33}, "rms_radius_Å": 1.7, "without_that_electron_it_is_a": "doublet"}}, "attachment": {"vertical_electron_affinity": {"eV": {"ωB97M-V": 1.0, "PBE0-D3(BJ)": 1.0, "r²SCAN-D4": 1.23, "B2GP-PLYP-D3(BJ)": 0.16}, "agreement": "They agree on its sign, and span 1.07 eV (107% of ωB97M-V's).", "of_which_eV": {"spin–orbit": -0.01}}, "adiabatic_electron_affinity": {"eV": {"ωB97M-V": 1.39, "PBE0-D3(BJ)": 1.3, "r²SCAN-D4": 1.37, "B2GP-PLYP-D3(BJ)": 1.79}, "agreement": "They agree on its sign, and span 0.49 eV (35% of ωB97M-V's).", "of_which_eV": {"zero-point": 0.05, "spin–orbit": -0.01}}, "anion's_vertical_detachment_energy": {"eV": {"ωB97M-V": 1.71, "PBE0-D3(BJ)": 1.66, "r²SCAN-D4": 1.79, "B2GP-PLYP-D3(BJ)": 2.11}, "agreement": "They agree on its sign, and span 0.45 eV (26% of ωB97M-V's).", "of_which_eV": {"spin–orbit": -0.01}}, "the_ion's_relaxation_from_the_neutral's_structure_in_ωB97M-V_eV": -0.34, "the_extra_electron's_orbital_in_the_relaxed_anion_in_ωB97M-V": {"percent_on": {"Ni 3d": 80, "Ni 4s": 17}, "rms_radius_Å": 1.1, "without_that_electron_it_is_a": "triplet"}}, "breaking": {"a_threshold_is": "The least energy that an electron has to bring, for two parts at rest in their lowest forms. An ion can appear later than that, since no barrier or rate of breaking is calculated, and attachment happens only at the molecule's resonances, which aren't calculated either. A negative threshold means that the step gives out energy. To break a bond into neutrals or an ion pair, an electron usually has to excite the molecule first, which can take several eV more than the energy given. Only the breaks that are listed were calculated, and another, such as one within a ligand or the loss of H2 or HX, may need less.", "breaks": [{"parts": [{"species": "Ni(acac)", "name": "(acetylacetonato)nickel", "spins": {"Ni(acac)": "doublet", "Ni(acac)⁺": "triplet", "Ni(acac)⁻": "triplet"}, "in_ωB97M-V_eV": {"adiabatic ionisation energy": 7.24, "adiabatic electron affinity": 0.23}}, {"species": "F", "name": "fluorine atom", "spins": {"F": "doublet", "F⁺": "triplet", "F⁻": "singlet"}, "in_ωB97M-V_eV": {"adiabatic ionisation energy": 17.43, "adiabatic electron affinity": 3.34}}], "thresholds": [{"bond dissociation energy at 0 K": "NiF(acac) → Ni(acac) + F", "eV": {"ωB97M-V": 4.63, "PBE0-D3(BJ)": 4.6, "r²SCAN-D4": 4.79, "B2GP-PLYP-D3(BJ)": 4.18}, "agreement": "They agree on its sign, and span 0.61 eV (13% of ωB97M-V's).", "of_which_eV": {"zero-point": -0.05, "spin–orbit": 0.0}}, {"dissociative ionisation": "e⁻ + NiF(acac) → Ni(acac)⁺ + F + 2 e⁻", "eV": {"ωB97M-V": 11.87, "PBE0-D3(BJ)": 11.73, "r²SCAN-D4": 11.89, "B2GP-PLYP-D3(BJ)": 11.89}, "agreement": "They agree on its sign, and span 0.16 eV (1% of ωB97M-V's).", "of_which_eV": {"zero-point": -0.05, "spin–orbit": -0.01}, "dissociation_energy_of_NiF(acac)⁺_into_these_in_ωB97M-V_eV": 3.08}, {"dissociative ionisation": "e⁻ + NiF(acac) → Ni(acac) + F⁺ + 2 e⁻", "eV": {"ωB97M-V": 22.06, "PBE0-D3(BJ)": 22.03, "r²SCAN-D4": 22.32, "B2GP-PLYP-D3(BJ)": 21.55}, "agreement": "They agree on its sign, and span 0.77 eV (3% of ωB97M-V's).", "of_which_eV": {"zero-point": -0.05, "spin–orbit": 0.01}, "dissociation_energy_of_NiF(acac)⁺_into_these_in_ωB97M-V_eV": 13.27}, {"dissociative attachment": "e⁻ + NiF(acac) → Ni(acac)⁻ + F", "eV": {"ωB97M-V": 4.41, "PBE0-D3(BJ)": 4.23, "r²SCAN-D4": 4.29, "B2GP-PLYP-D3(BJ)": 3.92}, "agreement": "They agree on its sign, and span 0.49 eV (11% of ωB97M-V's).", "of_which_eV": {"zero-point": -0.09, "spin–orbit": 0.0}, "dissociation_energy_of_NiF(acac)⁻_into_these_in_ωB97M-V_eV": 5.8}, {"dissociative attachment": "e⁻ + NiF(acac) → Ni(acac) + F⁻", "eV": {"ωB97M-V": 1.3, "PBE0-D3(BJ)": 1.38, "r²SCAN-D4": 1.51, "B2GP-PLYP-D3(BJ)": 0.82}, "agreement": "They agree on its sign, and span 0.69 eV (53% of ωB97M-V's).", "of_which_eV": {"zero-point": -0.05, "spin–orbit": 0.01}, "dissociation_energy_of_NiF(acac)⁻_into_these_in_ωB97M-V_eV": 2.69}, {"ion pair": "e⁻ + NiF(acac) → Ni(acac)⁺ + F⁻ + e⁻", "eV": {"ωB97M-V": 8.54, "PBE0-D3(BJ)": 8.51, "r²SCAN-D4": 8.61, "B2GP-PLYP-D3(BJ)": 8.53}, "agreement": "They agree on its sign, and span 0.10 eV (1% of ωB97M-V's).", "of_which_eV": {"zero-point": -0.05, "spin–orbit": 0.0}}]}, {"parts": [{"species": "NiF", "name": "nickel monofluoride", "spins": {"NiF": "doublet", "NiF⁺": "triplet", "NiF⁻": "triplet"}, "in_ωB97M-V_eV": {"adiabatic ionisation energy": 9.22, "adiabatic electron affinity": 1.43}}, {"species": "acac", "name": "the neutral radical of the acetylacetonato ligand", "spins": {"acac": "doublet", "acac⁺": "singlet", "acac⁻": "singlet"}, "in_ωB97M-V_eV": {"adiabatic ionisation energy, to acac⁺ (rearranged)": 8.28, "adiabatic electron affinity": 2.71}, "notes": ["acac⁺ has 1 new O–C contact at a bonding distance (1.54 Å).", "In the search's def2-SVP, the lowest form with the neutral's bonds is a triplet 1.3 eV higher, which may not be a minimum."]}], "thresholds": [{"bond dissociation energy at 0 K": "NiF(acac) → NiF + acac", "eV": {"ωB97M-V": 4.19, "PBE0-D3(BJ)": 4.35, "r²SCAN-D4": 4.53, "B2GP-PLYP-D3(BJ)": 4.02}, "agreement": "They agree on its sign, and span 0.51 eV (12% of ωB97M-V's).", "of_which_eV": {"zero-point": -0.12, "spin–orbit": -0.03}}, {"dissociative ionisation": "e⁻ + NiF(acac) → NiF⁺ + acac + 2 e⁻", "eV": {"ωB97M-V": 13.41, "PBE0-D3(BJ)": 13.46, "r²SCAN-D4": 13.69, "B2GP-PLYP-D3(BJ)": 13.63}, "agreement": "They agree on its sign, and span 0.28 eV (2% of ωB97M-V's).", "of_which_eV": {"zero-point": -0.11, "spin–orbit": -0.01}, "dissociation_energy_of_NiF(acac)⁺_into_these_in_ωB97M-V_eV": 4.62}, {"dissociative ionisation": "e⁻ + NiF(acac) → NiF + acac⁺ (rearranged) + 2 e⁻", "eV": {"ωB97M-V": 12.47, "PBE0-D3(BJ)": 12.72, "r²SCAN-D4": 12.95, "B2GP-PLYP-D3(BJ)": 12.34}, "agreement": "They agree on its sign, and span 0.61 eV (5% of ωB97M-V's).", "of_which_eV": {"zero-point": -0.1, "spin–orbit": -0.03}, "dissociation_energy_of_NiF(acac)⁺_into_these_in_ωB97M-V_eV": 3.68}, {"dissociative attachment": "e⁻ + NiF(acac) → NiF⁻ + acac", "eV": {"ωB97M-V": 2.76, "PBE0-D3(BJ)": 2.83, "r²SCAN-D4": 2.9, "B2GP-PLYP-D3(BJ)": 3.06}, "agreement": "They agree on its sign, and span 0.30 eV (11% of ωB97M-V's).", "of_which_eV": {"zero-point": -0.13, "spin–orbit": -0.01}, "dissociation_energy_of_NiF(acac)⁻_into_these_in_ωB97M-V_eV": 4.15}, {"dissociative attachment": "e⁻ + NiF(acac) → NiF + acac⁻", "eV": {"ωB97M-V": 1.48, "PBE0-D3(BJ)": 1.67, "r²SCAN-D4": 1.83, "B2GP-PLYP-D3(BJ)": 1.21}, "agreement": "They agree on its sign, and span 0.62 eV (42% of ωB97M-V's).", "of_which_eV": {"zero-point": -0.11, "spin–orbit": -0.03}, "dissociation_energy_of_NiF(acac)⁻_into_these_in_ωB97M-V_eV": 2.87}, {"ion pair": "e⁻ + NiF(acac) → NiF⁺ + acac⁻ + e⁻", "eV": {"ωB97M-V": 10.7, "PBE0-D3(BJ)": 10.77, "r²SCAN-D4": 10.98, "B2GP-PLYP-D3(BJ)": 10.82}, "agreement": "They agree on its sign, and span 0.28 eV (3% of ωB97M-V's).", "of_which_eV": {"zero-point": -0.1, "spin–orbit": -0.01}}]}], "notes": ["In ωB97M-V the lowest dissociative ionisation here is e⁻ + NiF(acac) → Ni(acac)⁺ + F + 2 e⁻, at 11.87 eV. It's the lowest in the other methods too.", "In ωB97M-V the lowest dissociative attachment here is e⁻ + NiF(acac) → Ni(acac) + F⁻, at 1.30 eV. It's the lowest in the other methods too."]}, "structures": [{"species": "NiF(acac)", "spin": "triplet", "⟨S²⟩_in_ωB97M-V": 2.01, "spins_relaxed": ["singlet", "triplet"], "electronic_energies_of_other_low_spins_over_this_one_eV": {"singlet": {"ωB97M-V": 0.42, "PBE0-D3(BJ)": 0.38, "r²SCAN-D4": 0.31, "B2GP-PLYP-D3(BJ)": 0.53, "note": "This is a mixture of spins (⟨S²⟩ is 0.72 in ωB97M-V), so the pure singlet's gap may differ much."}}, "in_ωB97X-D3(BJ)": {"parts": [{"part": "Ni", "count": 1, "Hirshfeld_charge_e": 0.48, "Hirshfeld_spin": 1.7}, {"part": "F", "count": 1, "distances_Å": {"Ni–F": 1.761}, "Hirshfeld_charge_e": -0.35, "Hirshfeld_spin": 0.13}, {"part": "acac", "count": 1, "distances_Å": {"Ni–O": [1.891, 1.892]}, "Hirshfeld_charge_e": -0.13, "Hirshfeld_spin": 0.17}], "angles_degrees": {"F–Ni–O": [129], "O–Ni–O": [96]}, "zero_point_energy_eV": 3.143, "atoms_Å": "Ni 0.000 0.000 0.000; F 0.871 1.356 -0.709; C 0.525 -2.496 3.309; C -0.177 -1.653 2.276; O 0.575 -1.195 1.350; C -1.562 -1.435 2.370; C -2.321 -0.724 1.425; C -3.815 -0.616 1.586; O -1.845 -0.148 0.388; H 1.320 -1.895 3.777; H -0.158 -2.869 4.082; H 1.012 -3.345 2.805; H -2.091 -1.885 3.211; H -4.180 -1.130 2.485; H -4.091 0.449 1.633; H -4.302 -1.039 0.695"}}, {"species": "NiF(acac)⁺", "spin": "doublet", "⟨S²⟩_in_ωB97M-V": 1.75, "spins_relaxed": ["doublet", "quartet", "sextet"], "electronic_energies_of_other_low_spins_over_this_one_eV": {"quartet": {"ωB97M-V": 0.02, "PBE0-D3(BJ)": 0.0, "r²SCAN-D4": 0.04, "B2GP-PLYP-D3(BJ)": 0.01}}, "starts_relaxed": {"by the learned potential": 60, "by DFT": 5}, "in_ωB97X-D3(BJ)": {"parts": [{"part": "Ni", "count": 1, "Hirshfeld_charge_e": 0.59, "Hirshfeld_spin": 1.69}, {"part": "F", "count": 1, "distances_Å": {"Ni–F": 1.725}, "Hirshfeld_charge_e": -0.28, "Hirshfeld_spin": 0.18}, {"part": "acac", "count": 1, "distances_Å": {"Ni–O": [1.949, 1.951]}, "Hirshfeld_charge_e": 0.69, "Hirshfeld_spin": -0.87}], "angles_degrees": {"F–Ni–O": [125, 126], "O–Ni–O": [92]}, "zero_point_energy_eV": 3.085, "atoms_Å": "Ni 0.000 0.000 0.000; F 0.827 1.443 -0.456; C 0.551 -2.174 3.619; C -0.105 -1.442 2.499; O 0.531 -1.173 1.466; C -1.516 -1.047 2.655; C -2.358 -0.464 1.597; C -3.811 -0.281 1.873; O -1.879 -0.129 0.500; H 0.650 -1.485 4.476; H -0.074 -3.017 3.952; H 1.545 -2.524 3.316; H -1.988 -1.241 3.623; H -4.254 -1.222 2.236; H -3.927 0.464 2.679; H -4.330 0.068 0.972"}}, {"species": "NiF(acac)⁻", "spin": "doublet", "⟨S²⟩_in_ωB97M-V": 0.77, "spins_relaxed": ["doublet", "quartet"], "starts_relaxed": {"by the learned potential": 24, "by DFT": 3}, "in_ωB97X-D3(BJ)": {"parts": [{"part": "Ni", "count": 1, "Hirshfeld_charge_e": 0.0, "Hirshfeld_spin": 0.94}, {"part": "F", "count": 1, "distances_Å": {"Ni–F": 1.87}, "Hirshfeld_charge_e": -0.48, "Hirshfeld_spin": 0.03}, {"part": "acac", "count": 1, "distances_Å": {"Ni–O": [2.005, 2.009]}, "Hirshfeld_charge_e": -0.52, "Hirshfeld_spin": 0.02}], "angles_degrees": {"F–Ni–O": [134, 135], "O–Ni–O": [91]}, "zero_point_energy_eV": 3.09, "atoms_Å": "Ni 0.000 0.000 0.000; F -1.103 1.477 -0.315; C 3.101 -2.466 -1.706; C 2.080 -1.947 -0.700; O 1.419 -0.943 -1.064; C 1.958 -2.621 0.539; C 1.054 -2.245 1.562; C 1.032 -3.070 2.844; O 0.249 -1.282 1.522; H 2.581 -2.736 -2.639; H 3.660 -3.339 -1.337; H 3.809 -1.657 -1.947; H 2.602 -3.485 0.718; H 1.245 -2.408 3.699; H 1.759 -3.896 2.834; H 0.020 -3.479 2.990"}}], "notes_on_the_results": {"doubts": ["The double hybrid lies 0.84 eV outside the other functionals' range for the vertical electron affinity. Either side may be wrong, as where one determinant describes a species badly.", "The quartet of NiF(acac)⁺ lies too close to its doublet to be sure of its spin.", "In ωB97M-V, NiF(acac)⁺ is a mixture of spins (⟨S²⟩ is 1.75, against 0.75 for a pure doublet), and no energy is corrected for that.", "In r²SCAN-D4, NiF slid away from the electronic state that it started in.", "The methods disagree on the spin of NiF⁻: the singlet is lower in B2GP-PLYP-D3(BJ), by up to 0.20 eV. The relaxed NiF⁻ is taken as the triplet in every method.", "In ωB97M-V, NiF⁻ slid away from the electronic state that it started in.", "In ωB97M-V, NiF(acac)⁺ at the neutral's structure is a mixture of spins (⟨S²⟩ is 1.74, against 0.75 for a pure doublet), and no energy is corrected for that.", "In r²SCAN-D4, NiF(acac)⁺ at the neutral's structure slid away from the electronic state that it started in.", "In the reference determinant of B2GP-PLYP-D3(BJ), NiF(acac)⁻ at the neutral's structure is a mixture of spins (⟨S²⟩ is 1.59, against 0.75 for a pure doublet), which makes B2GP-PLYP-D3(BJ) less sure.", "In B2GP-PLYP-D3(BJ), NiF(acac)⁻ at the neutral's structure slid away from the electronic state that it started in."]}, "run_times": ["ωB97X-D3(BJ) relaxations of a neutral species, with its vibrations, and its single points in four functionals and with spin–orbit coupling, and its ions at that structure, its Hartree–Fock orbitals and its dipole in small fields, in PySCF, 3 runs (14 to 16 atoms): 653 to 2,776 s each on 8 vCPUs (AMD EPYC).", "search over the ions' shapes, conformers and spins, with the learned potential OrbMol-v2, 3 runs (14 to 16 atoms): 88 to 151 s each on 4 vCPUs (AMD EPYC, Intel Xeon).", "ωB97X-D3(BJ) relaxations of a cation, with its vibrations, and its single points in four functionals and with spin–orbit coupling, in PySCF, 3 runs (14 to 16 atoms): 431 to 2,357 s each on 8 vCPUs (AMD EPYC).", "ωB97X-D3(BJ) relaxations of an anion, with its vibrations, and its single points in four functionals and with spin–orbit coupling, in PySCF, 3 runs (14 to 16 atoms): 517 to 3,196 s each on 8 vCPUs (AMD EPYC, Intel Xeon).", "ωB97X-D3(BJ) relaxations of a neutral species, with its vibrations, and its single points in four functionals and with spin–orbit coupling, and its ions at that structure, its Hartree–Fock orbitals and its dipole in small fields, in PySCF, 2 runs (1 to 2 atoms): 14 to 237 s each on 4 vCPUs (AMD EPYC, Intel Xeon).", "ωB97X-D3(BJ) relaxations of a cation, with its vibrations, and its single points in four functionals and with spin–orbit coupling, in PySCF, 2 runs (1 to 2 atoms): 10 to 255 s each on 4 vCPUs (AMD EPYC, Intel Xeon).", "ωB97X-D3(BJ) relaxations of an anion, with its vibrations, and its single points in four functionals and with spin–orbit coupling, in PySCF, 2 runs (1 to 2 atoms): 13 to 300 s each on 4 vCPUs (AMD EPYC)."]}